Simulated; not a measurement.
{"formula": "Ba5AlIr2O11", "space_group": "Pnma", "property": "band gap", "method": {"name": "HSE06, without phonons or spin–orbit coupling", "program": "dft", "known_error": "In our one test on a magnet of a 4d or 5d metal HSE06's gap was about 2 eV wider than the measured one, and in 44 magnetic insulators of 3d metals it missed by 0.7 eV on average."}, "notes": ["Whether the gap is direct is judged in the zone of the magnetic cell, which is twice as large as the crystal's primitive cell and folds its bands.", "Spin–orbit coupling, which is left out, may change this gap.", "An atomic sphere holds only a third to three quarters of a 4d or 5d ion's spin.", "The remaining notes are on the crystal's structure and ground state.", "The magnetic orders were compared without spin–orbit coupling, which is strong on Ir, and can change which is lowest.", "r²SCAN can choose the wrong magnetic order, or give one to a crystal that really has none."], "caution": "Some of these results are doubtful; see the notes after them.", "values": {"band_gap_eV": 1.4, "gap_type": "direct", "least_direct_gap_eV": 1.4, "band_gap_with_spin_orbit_eV": null, "sizes_of_the_largest_moments_within_atomic_spheres_μB": {"Ir": 0.59, "O": 0.15}}, "structure": {"cell": {"a": 18.73, "b": 5.75, "c": 11.14}, "sites": [["Ba", "4c", 0.0266, 0.25, 0.1045], ["Ba", "4c", 0.0754, 0.25, 0.4699], ["Ba", "4c", 0.248, 0.25, 0.8692], ["Ba", "4c", 0.3268, 0.25, 0.5426], ["Ba", "4c", 0.3609, 0.25, 0.1863], ["Al", "4c", 0.1876, 0.25, 0.2349], ["Ir", "4c", 0.0622, 0.25, 0.7867], ["Ir", "4c", 0.4368, 0.25, 0.7923], ["O", "4c", 0.1496, 0.25, 0.6863], ["O", "4c", 0.2275, 0.25, 0.0938], ["O", "4c", 0.247, 0.25, 0.3542], ["O", "4c", 0.3977, 0.25, 0.9537], ["O", "4c", 0.4689, 0.25, 0.615], ["O", "8d", 0.0147, 0.0177, 0.6711], ["O", "8d", 0.1005, 0.0161, 0.8909], ["O", "8d", 0.1345, -0.0017, 0.246]], "relaxed_in": "r²SCAN", "starting_structure": "a measured one from the Crystallography Open Database"}, "ground_state": {"method": "r²SCAN", "program": "dft", "energy_above_hull_meV_per_atom": 0, "band_gap_eV": 0.2, "band_gap_with_spin_orbit_eV": 0.19, "magnetic_order": "antiferromagnetic"}, "notes_on_the_results": {"notes": ["HSE06 can hold up moments and open a false gap in a compound of a 4d or 5d metal that is really a metal, as many ruthenates and molybdates are.", "HSE06 with spin–orbit coupling isn't set up here for magnets. The change that the coupling makes in r²SCAN would leave a gap of 1.39 eV, but what it does to this partly filled shell there needn't hold in HSE06.", "The remaining notes are on the crystal's structure and ground state.", "The ground state's band edges weren't searched for again with spin–orbit coupling, so its gap with that may be too wide."]}, "run_times": {"this_property": ["HSE06 single point with band energies (152 atoms, 2 k-points, bands at 1 k-point, spin-polarised): 4.6 min on 32 vCPUs (AMD EPYC)."]}}